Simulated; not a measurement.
{"formula": "Hf3ZrNi2", "space_group": "Fmm2", "property": "plasma frequency and Fermi velocity", "method": {"name": "r²SCAN", "program": "The DFT code and BoltzTraP2 26.3.1", "known_error": "In our tests on 28 metals, its plasma frequencies missed the measured ones by 13% in the median and were mostly too high, most of all in the magnets Fe and FeSn, at 1.7 and 2.6 times the measured."}, "notes": ["BoltzTraP2 interpolated the bands from 2197 irreducible k-points. The sums over the Fermi surface are at 300 K, without spin–orbit coupling. The plasma frequency is Drude's, unscreened. All electrons are taken to have one mean free path λ, which isn't calculated. Correlations that make electrons heavier are left out."], "values": {"plasma_frequency_eV": 2.25, "rms_fermi_velocity_1e5_m_per_s": 2.22, "resistivity_times_mean_free_path_1e-16_ohm_m2": 23.6, "lowest_plasma_frequency_eV": 2.16, "highest_plasma_frequency_eV": 2.33, "resistivity_times_mean_free_path_along_best_axis_1e-16_ohm_m2": 22.5, "resistivity_times_mean_free_path_along_worst_axis_1e-16_ohm_m2": 24.8}, "structure": {"cell": {"a": 5.217, "b": 9.274, "c": 8.86}, "sites": [["Hf", "4a", 0, 0, 0], ["Hf", "8c", 0, 0.162, 0.3324], ["Zr", "4a", 0, 0, 0.6669], ["Ni", "8b", 0.25, 0.25, 0.0814]], "relaxed_in": "r²SCAN", "starting_structure": "a calculated one from the Open Quantum Materials Database"}, "ground_state": {"method": "r²SCAN", "program": "dft", "energy_above_hull_meV_per_atom": 26, "magnetic_order": "none"}, "notes_on_the_results": {"notes": ["The plasma frequency is 2.33 eV along a, 2.25 along b and 2.16 along c, with a root mean square of 2.25. On their own k-mesh, these sums have 0.70 states per eV and atom at the Fermi level.", "The resistivity times λ is 22.5 × 10⁻¹⁶ Ω m² along b, 23.5 along a and 24.8 along c, with a harmonic mean of 23.6."]}, "run_times": {"this_property": ["r²SCAN single point with band energies (6 atoms, 432 k-points, bands at 125 k-points): 24 s on 4 vCPUs (AMD EPYC).", "r²SCAN single point with band energies, 7 runs (6 atoms, 432 k-points): from 14 s (bands at 313 k-points) to 31 s (bands at 1,099 k-points) on 16 vCPUs (AMD EPYC), summing to 2.6 min.", "BoltzTraP2, band interpolation and Boltzmann transport, 4 runs (6 atoms, 8 bands): from 6 s (125 irreducible k-points) to 38 s (2,197 irreducible k-points) on 4 vCPUs (AMD EPYC), summing to 58 s.", "Together these used 47 vCPU-minutes."]}}